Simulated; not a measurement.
{"formula": "SrHfV2O8", "space_group": "C2/m", "property": "surface energy and band edges", "of": {"face": "(1 0 1)", "termination": "2 O, with 2 O at 0.18 Å and V at 0.67 Å beneath it as cut"}, "method": {"name": "r²SCAN on a slab, with HSE06 for the band edges that are marked so", "program": "dft", "known_error": "In our tests on ten faces, ionisation energies were on average 0.4 eV off in HSE06 and 0.8 in r²SCAN, and up to 1.1 and 1.7 too low (MgO), and seven faces' affinities 0.3 and 0.4 eV off on average, and up to 0.9 and 1.2; the surface energy is untested."}, "notes": ["The band edges are the crystal's own, and leave out the face's states in the gap.", "The cut breaks 6.1 Sr–O (2.57 Å) and 3.0 Hf–O (2.05 Å) bonds per nm², for the two new faces together.", "The slab is bare and stoichiometric. A learned potential (PET-OMat) chose its cut and starting positions, from which r²SCAN relaxed it, with its middle held. A reconstruction may have been missed.", "The values leave out spin–orbit coupling.", "The remaining notes are on the crystal's structure and ground state.", "In our tests on thirteen oxides of pentavalent V, the gap in r²SCAN was from 13% narrower than the measured one to 30% wider, and more often wider."], "caution": "Some of these results are doubtful; see the notes after them.", "structure": {"cell": {"a": 8.736, "b": 5.731, "c": 7.344, "beta": 91.18}, "sites": [["Sr", "2a", 0, 0, 0], ["Hf", "2c", 0, 0, 0.5], ["V", "4i", 0.366, 0, 0.7265], ["O", "4i", 0.2307, 0, 0.5578], ["O", "4i", 0.2875, 0, 0.9281], ["O", "8j", 0.025, 0.2449, 0.293]], "relaxed_in": "r²SCAN", "starting_structure": "a calculated one, made by putting other elements into a structure from the Materials Project or the Crystallography Open Database and relaxing it with the learned potential PET-OMat", "slab": {"atoms": 72, "thickness_A": 16.7, "surface_cell": {"a": 5.73, "b": 11.53, "gamma": 90.0}}}, "values": {"surface_energy_J_per_m2": 0.56, "ionisation_energy_eV": 7.74, "electron_affinity_eV": 4.28, "ionisation_energy_hse06_eV": 8.5, "electron_affinity_hse06_eV": 3.88, "gap_at_face_eV": 3.09, "filled_surface_states_above_valence_top_eV": 0.37, "tensile_surface_stress_averaged_over_directions_N_per_m": 1.3, "outer_atoms_move_out_from_slab_middle_A": {"O": -0.36}}, "ground_state": {"method": "r²SCAN", "program": "dft", "energy_above_hull_meV_per_atom": 1, "magnetic_order": "none"}, "notes_on_the_results": {"notes": ["Relaxing moves O atoms by up to 1.2 Å, so the values are of a face that has rearranged, and may no longer end as it was cut."]}, "run_times": {"this_property": ["The learned potential PET-OMat, first guess at the structure, which DFT may not use (12 atoms): 13 s on 4 vCPUs (AMD EPYC).", "The learned potential PET-OMat, screening and relaxations of candidate slabs, 3 runs (at most 128 atoms): from 1.9 min (1 face) to 7.2 min (12 faces) on 16 vCPUs (Intel Xeon), summing to 11 min.", "r²SCAN relaxation in a fixed cell, 6 runs (cell with vacuum): from 31 s (48 atoms, 6 k-points, 7 steps) to 90 s (72 atoms, 8 k-points, 7 steps) on 16 vCPUs, summing to 5.5 min.", "r²SCAN single point, 9 runs: from 16 s (24 atoms, 48 k-points) to 65 s (72 atoms, 8 k-points, cell with vacuum) on 16 vCPUs, summing to 4.9 min.", "r²SCAN single point, 3 runs: from 7 s (12 atoms, 72 k-points) to 46 s (48 atoms, 3 k-points, cell with vacuum) on 4 vCPUs, summing to 60 s.", "r²SCAN single point with band energies, 3 runs (72 atoms, cell with vacuum): from 1.8 min (12 k-points, bands at 22 k-points) to 2.5 min (8 k-points, bands at 22 k-points) on 16 vCPUs (Intel Xeon), summing to 6.3 min.", "r²SCAN single point with band energies, 2 runs (12 atoms, bands at 1 k-point): 12 s (36 k-points) and 13 s (48 k-points) on 4 vCPUs (Intel Xeon).", "HSE06 single point with band energies (12 atoms, 36 k-points, bands at 3 k-points): 18 s on 16 vCPUs (Intel Xeon).", "HSE06 single point, 3 runs (48 atoms, cell with vacuum): from 75 s to 4.1 min (both of those: 6 k-points) on 16 vCPUs, summing to 7.8 min.", "Together these used 9.7 vCPU-hours.", "These runs were for 3 cuts of its faces together."]}}